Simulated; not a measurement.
{"formula": "Sc3InO", "space_group": "Pm-3m", "property": "surface energy and work function", "of": {"face": "(1 1 1)", "termination": "half a plane of O, with Sc3In at 1.28 Å beneath it as cut"}, "method": {"name": "r²SCAN on a slab", "program": "dft", "known_error": "In our r²SCAN tests, work functions were 0.2 eV too low on average and up to 0.7 (37 faces of 16 crystals), and five elements' mean surface energies within 21% of measurement; compounds' are untested."}, "notes": ["The surface stress is rough: in our test on one face of a metal, it went from 0.8 to 1.9 N/m with the mesh and the thickness.", "The cut leaves half of one plane on each side, and a face that ends in a whole plane can have very different values.", "The cut breaks 17.6 Sc–In (3.14 Å), 17.6 Sc–Sc (3.14 Å) and 8.8 Sc–O (2.22 Å) bonds per nm², for the two new faces together.", "The slab is bare and stoichiometric. A learned potential (PET-OMat) chose its cut and starting positions, from which r²SCAN relaxed it. A reconstruction may have been missed, and no other thickness was tried."], "structure": {"cell": {"a": 4.434}, "sites": [["Sc", "3c", 0, 0.5, 0.5], ["In", "1a", 0, 0, 0], ["O", "1b", 0.5, 0.5, 0.5]], "relaxed_in": "r²SCAN", "starting_structure": "a calculated one, made by putting other elements into a structure from the Materials Project or the Crystallography Open Database and relaxing it with the learned potential PET-OMat", "slab": {"atoms": 60, "thickness_A": 15.4, "surface_cell": {"a": 6.27, "b": 10.86, "gamma": 90.0}}}, "values": {"surface_energy_J_per_m2": 1.26, "work_function_eV": 4.04, "tensile_surface_stress_averaged_over_directions_N_per_m": 0.7, "outer_atoms_move_out_from_slab_middle_A": {"O": -0.39}}, "ground_state": {"method": "r²SCAN", "program": "dft", "energy_above_hull_meV_per_atom": 0, "magnetic_order": "none"}, "notes_on_the_results": {"notes": ["Another cut of this face gives 1.26 J/m², as the mean of its two sides."]}, "run_times": {"this_property": ["The learned potential PET-OMat, first guess at the structure, which DFT may not use (5 atoms): 10 s on 4 vCPUs (AMD EPYC).", "The learned potential PET-OMat, screening and relaxations of candidate slabs, 3 runs (at most 112 atoms): from 31 s (1 face) to 74 s (7 faces) on 16 vCPUs, summing to 2.3 min.", "r²SCAN relaxation in a fixed cell, 5 runs (cell with vacuum): from 25 s (20 atoms, 81 k-points, 4 steps) to 2.8 min (60 atoms, 24 k-points, 6 steps) on 16 vCPUs (Intel Xeon), summing to 7.0 min.", "r²SCAN single point, 7 runs: from 24 s (20 atoms, 169 k-points, cell with vacuum) to 1.7 min (60 atoms, 45 k-points, cell with vacuum) on 16 vCPUs, summing to 7.5 min.", "r²SCAN single point, 3 runs (5 atoms): from 18 s (2,535 k-points) to 46 s (2,457 k-points) on 4 vCPUs (Intel Xeon), summing to 82 s.", "Together these used 4.6 vCPU-hours.", "These runs were for 5 cuts of its faces together."]}}